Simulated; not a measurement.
{"formula": "CaFe3Si2O8(OH)", "space_group": "P2_1/c", "property": "refractive index and optical absorption", "method": {"name": "r²SCAN+U by independent particles, moved to HSE06's gap, without excitons, local fields, phonons or spin–orbit coupling", "program": "dft", "known_error": "We have no test on magnets, and in our tests on 54 other crystals with direct gaps over 1.2 eV, it missed the refractive index measured below the gap by 3% on average."}, "notes": ["In a magnet one shift for all transitions is crude, and those within an ion's own shell, which colour many such crystals, are missing.", "The onsets share the error of HSE06's gap. In our tests on 44 magnetic insulators of 3d metals, HSE06 missed the measured gap, mostly an edge of absorption, by 0.7 eV on average, and was usually too wide.", "Coordinates of k are in the reciprocal axes of the conventional cell.", "The remaining notes are on the crystal's structure and ground state.", "In our tests on oxides, the gap in r²SCAN with a U missed measured ones by 0.5 eV on average, and was about as often too wide as too narrow.", "r²SCAN+U can choose the wrong magnetic order, or give one to a crystal that really has none."], "caution": "Some of these results are doubtful; see the notes after them.", "values": {"refractive_index_at_long_wavelengths": 1.94, "electronic_permittivity": 3.78, "refractive_index_at_589_nm": 1.7, "refractive_index_at_589_nm_by_polarisation": {"along a": 1.26, "along b": 1.92, "along c": 1.93}, "birefringence_at_long_wavelengths": 0.206, "birefringence_at_589_nm": 0.676, "abbe_number": null, "onset_of_direct_absorption_at_1_per_μm_eV": 1.67, "onset_above_band_gap_eV": 0.0, "onset_of_direct_absorption_at_10_per_μm_eV": 1.69, "direct_absorption_at_589_nm_per_μm": 2.5, "efficiency_of_an_ideal_solar_cell_0.5_μm_thick_by_direct_absorption_percent": 22.7}, "measured": ["Measured: refractive index 1.9 (ilvaite, at 589 nm, mineral).", "Measured: refractive index 1.867 (ilvaite, at 589 nm, monoclinic).", "Measured: refractive index 1.89 (ilvaite, at 589 nm, mean index)."], "structure": {"cell": {"a": 5.885, "b": 8.797, "c": 13.022, "beta": 90.4}, "sites": [["Ca", "4e", 0.2454, 0.1299, 0.1879], ["Fe", "4e", 0.005, 0.5486, 0.8898], ["Fe", "4e", 0.2486, 0.2415, 0.9421], ["Fe", "4e", 0.4928, 0.5531, 0.8895], ["H", "4e", 0.2585, 0.0671, 0.7732], ["Si", "4e", 0.2485, 0.6308, 0.4592], ["Si", "4e", 0.253, 0.7274, 0.6793], ["O", "4e", 0.0171, 0.7279, 0.4363], ["O", "4e", 0.0204, 0.6722, 0.1713], ["O", "4e", 0.2453, 0.0279, 0.8991], ["O", "4e", 0.2542, 0.6011, 0.5846], ["O", "4e", 0.2582, 0.609, 0.7771], ["O", "4e", 0.26, 0.1103, 0.7033], ["O", "4e", 0.2699, 0.0314, 0.4902], ["O", "4e", 0.4813, 0.6676, 0.1707], ["O", "4e", 0.4812, 0.7257, 0.4338]], "relaxed_in": "r²SCAN+U (U = 2.5 eV on Fe)", "starting_structure": "a measured one from the Crystallography Open Database"}, "ground_state": {"method": "r²SCAN+U", "program": "dft", "energy_above_hull_meV_per_atom": 0, "magnetic_order": "antiferromagnetic"}, "notes_on_the_results": {"notes": ["Every transition is moved up by 0.46 eV, which makes the least direct gap 1.67 eV, as in HSE06. That is also its band gap.", "The transition across r²SCAN+U's least direct gap, at the zone-boundary point k = (0.5, 0, 0), is weak: its Kane energy 2|p|²/m is 0.18 eV, as a mean over polarisations. Several states lie at each end, and the Kane energy is summed over those at one end. No transition at that point up to 3.0 eV higher has a mean Kane energy of 1 eV. But absorption is strong just above that gap, so the transition across the least direct gap doesn't describe the edge.", "Some polarisation reaches 1 per μm at 1.67 eV, but from 2.28 to 2.54 eV none does, and only at 2.88 eV do they all. The first polarisation lies along a and the last at 30° from c, 59° apart. In between, the strongest absorption falls back to 0.00 per μm, at 2.48 eV.", "Up to 9 eV, the mean ε₂, smoothed by 0.1 eV, has 7 peaks, of which the lowest in energy and the most prominent are 2.1 at 1.7 eV, 0.58 at 3.0 eV, 0.86 at 3.8 eV and 1.5 at 4.9 eV.", "Light of 589 nm lies above the direct gap, so the index there is the real part of a complex one, which we haven't tested and which can change fast with the wavelength. The mean index rises by 0.1451 from 656 to 486 nm, for an Abbe number of 4.9, which doesn't count, since the crystal absorbs at or near those wavelengths.", "The mean indices, the absorption, its onsets and the efficiency are from n and k averaged over the three principal polarisations, whose permittivities are the eigenvalues of the complex tensor. The electronic permittivity is the mean of those eigenvalues in the static limit, and so needn't be the mean index squared. At 589 nm the three polarisations have indices of 1.26, 1.92 and 1.93, and coefficients 4πk/λ of 7.1, 0.12 and 0.33 per μm. The onsets that are given for single polarisations are for linear ones, which needn't be these. Where the polarisations differ much, a real film or powder can be far from their mean, depending on its grains' size and orientation.", "Sunlight (AM1.5G) offers 23.4 mA/cm² above the band gap of 1.67 eV, of which a film 500 nm thick on a mirror, with no reflection at its front, absorbs 18.1. With only the radiative loss of a perfect absorber with that gap, a film's efficiency would be 22.7%.", "The remaining notes are on the crystal's structure and ground state.", "The lowest calculated mixture of competing phases rests on the fitted energy of Fe, with which that metal's compounds are usually off by 0.1 eV for each of its atoms, and seldom by over 0.3. Alloys and other metal-rich compounds of Fe are left out in r²SCAN+U, and one of them might lower the mixture."]}, "run_times": {"this_property": ["HSE06 single point with band energies, 2 runs (64 atoms, 8 k-points, bands at 5 k-points, spin-polarised): 2.6 to 4.7 min each on 32 vCPUs (Intel Xeon).", "PBEsol+U single point, 2 runs (64 atoms, 4 k-points, spin-polarised): 67 to 79 s each on 4 vCPUs (Intel Xeon).", "PBEsol+U search for the lowest filling of the orbitals (64 atoms, 4 k-points, spin-polarised, light settings): 2.9 min on 16 vCPUs (Intel Xeon).", "r²SCAN+U single point with independent-particle optics (64 atoms, 60 k-points, 30-point k-mesh for the optics, 482 bands, k·p interpolation between the k-points, spin-polarised): 9.6 min on 16 vCPUs (Intel Xeon).", "r²SCAN+U single point with independent-particle optics (64 atoms, 60 k-points, 1 k-point for the optics, 157 empty bands, spin-polarised): 19 min on 16 vCPUs (Intel Xeon).", "Together these used 12 vCPU-hours."]}}